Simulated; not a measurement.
{"formula": "ZrTiMoIr", "space_group": "F-43m", "property": "relaxed structure and formation energy", "method": {"name": "r²SCAN", "program": "dft", "known_error": "On alloys and other crystals with few anions or none in our tests, it missed measured formation enthalpies by 0.05 eV per atom and volumes by 1.5% on average. Its competing phases and elements may have used any of our builds. Put on one zero, their energies agreed within 0.13 meV per atom in nine of ten, but about one magnetic run in fifty ended in another state."}, "notes": ["A learned potential took the relaxation's first steps, and DFT finished it. No distortion of lower symmetry was looked for, except any that an order of spins or orbitals brings, so the crystal may be unstable against one.", "The values with spin–orbit coupling rest on a further run, with no atom moved. All the others leave it out.", "The hull is built from a list of measured and predicted phases of these elements, in the same method. Most of those were relaxed by a learned potential and then loosely by DFT, which in a few left the potential's cell as it was.", "In our tests the cohesive energies of 22 transition metals missed by 0.4 eV per atom on average, and a compound carries its elements' errors in proportion.", "The states at the Fermi level are averaged over about 0.1 eV.", "Our list of phases has no other structure of this formula, so none was compared."], "values": {"formation_energy_eV_per_atom": -0.576, "energy_above_hull_meV_per_atom": 59, "cohesive_energy_eV_per_atom": 6.36, "band_gap_eV": 0.0, "states_at_fermi_level_per_eV_per_atom": 0.92, "unenhanced_sommerfeld_coefficient_mJ_per_K2_per_mol_of_atoms": 2.17, "density_g_per_cm3": 10.77, "volume_Å3_per_atom": 16.47, "magnetic_order": "none", "formation_energy_with_spin_orbit_eV_per_atom": -0.578, "band_gap_with_spin_orbit_eV": 0.0, "states_at_fermi_level_with_spin_orbit_per_eV_per_atom": 0.89, "dimensions_of_bonding": 3, "is_polar": false, "nearest_neighbours_Å": {"Ti–Ir": 2.78, "Ti–Mo": 2.78, "Zr–Mo": 2.78}, "neighbours": {"Zr": "4 Mo at 2.78 Å, 4 Ir at 2.78 Å and 6 Ti at 3.21 Å", "Ti": "4 Mo at 2.78 Å, 4 Ir at 2.78 Å and 6 Zr at 3.21 Å", "Mo": "4 Ti at 2.78 Å, 4 Zr at 2.78 Å and 6 Ir at 3.21 Å", "Ir": "4 Ti at 2.78 Å, 4 Zr at 2.78 Å and 6 Mo at 3.21 Å"}, "lowest_mixture_of_other_formulas": [{"formula": "ZrTiIr", "space_group": "Imma", "share_of_atoms": 0.333, "formation_energy_eV_per_atom": -0.837, "structure_is_from": "Alexandria"}, {"formula": "TiMo4", "space_group": "R-3m", "share_of_atoms": 0.278, "formation_energy_eV_per_atom": -0.137, "structure_is_from": "OQMD"}, {"formula": "Zr5Ir3", "space_group": "P6_122", "share_of_atoms": 0.222, "formation_energy_eV_per_atom": -0.825, "structure_is_from": "the Materials Project"}, {"formula": "Ti3MoIr2", "space_group": "Cmmm", "share_of_atoms": 0.167, "formation_energy_eV_per_atom": -0.811, "structure_is_from": "Alexandria"}], "energy_above_that_mixture_meV_per_atom": 59}, "structure": {"cell": {"a": 6.412}, "sites": [["Zr", "4a", 0, 0, 0], ["Ti", "4b", 0.5, 0.5, 0.5], ["Mo", "4c", 0.25, 0.25, 0.25], ["Ir", "4d", 0.75, 0.75, 0.75]], "relaxed_in": "r²SCAN", "before_relaxation": {"source": "a calculated one from the Alexandria database", "space_group": "F-43m", "cell": {"a": 6.442}, "sites": [["Zr", "4a", 0, 0, 0], ["Ti", "4b", 0.5, 0.5, 0.5], ["Mo", "4c", 0.25, 0.25, 0.25], ["Ir", "4d", 0.75, 0.75, 0.75]]}}, "notes_on_the_results": {"notes": ["The formation energy is relative to ω-Zr (lower in r²SCAN than its usual form), ω-Ti (lower in r²SCAN than its usual form), bcc Mo and fcc Ir.", "No lower state came from starting with parallel or opposed spins."]}, "run_times": {"relaxation_and_ground_state": ["The learned potential PET-MAD, first guess at the structure, which DFT may not use (4 atoms): 13 s on 4 vCPUs (AMD EPYC).", "r²SCAN single point, 7 runs: from 5 s (4 atoms, 8×8×8 k-mesh, light settings) to 15 s (8 atoms, 256 k-points, spin-polarised, light settings) on 4 vCPUs, summing to 62 s.", "r²SCAN relaxation, 2 runs (4 atoms): 9 s (8×8×8 k-mesh, 5 steps) and 14 s (15×15×15 k-mesh, 3 steps) on 4 vCPUs.", "r²SCAN single point with band energies (4 atoms, 9×9×9 k-mesh, bands at 132 k-points): 8 s on 4 vCPUs (Intel Xeon).", "r²SCAN single point with density of states (4 atoms, 13×13×13 k-mesh): 10 s on 4 vCPUs (Intel Xeon).", "r²SCAN+SOC single point with density of states (4 atoms, 13×13×13 k-mesh): 8 s on 16 vCPUs (AMD EPYC).", "Together these used 9.9 vCPU-minutes."]}}